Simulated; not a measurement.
{"formula": "Sr2(Cl2)(SeO4)2", "space_group": "C2/m", "property": "Bader charges", "method": {"name": "r²SCAN, with Bader's analysis of the density", "program": "our DFT code", "known_error": "In our tests on over 100 crystals, our DFT code's and VASP's mean charges of an element differed by 0.01 e in the median, and by about 0.3 e at most, in perchlorates, where our DFT code's match a calculation with all the electrons."}, "notes": ["A Bader charge is not an oxidation state: in a salt it's usually smaller, and in an alloy it also counts how the atoms share the space.", "Our own script averages the atoms' charges, and gives any maximum of the density on a bond between two like atoms of a non-metal or metalloid to those atoms.", "The remaining notes are on the crystal's structure and ground state.", "The gap in r²SCAN is typically 20 to 30% too narrow, by our tests."], "structure": {"cell": {"a": 11.862, "b": 6.652, "c": 7.065, "beta": 101.02}, "sites": [["Sr", "4i", 0.2042, 0, 0.3101], ["Se", "4i", 0.1386, 0, 0.7507], ["Cl", "4i", 0.4909, 0, 0.8571], ["O", "4i", 0.0022, 0, 0.7542], ["O", "4i", 0.2152, 0, 0.9683], ["O", "8j", 0.1733, 0.1948, 0.6265]], "relaxed_in": "r²SCAN", "starting_structure": "a calculated one from the Alexandria database"}, "values": {"mean_charges_e": {"Sr": 1.72, "Se": 3.01, "Cl": 0.0, "O": -1.18}, "mean_basin_volumes_Å3": {"Sr": 18.8, "Se": 8.3, "Cl": 31.2, "O": 18.7}}, "ground_state": {"method": "r²SCAN", "program": "our DFT code", "energy_above_hull_meV_per_atom": 88, "magnetic_order": "none"}, "notes_on_the_results": {"notes": ["The basins leave out 3% of the cell, where the density is under 0.001 electrons per bohr³."]}, "run_times": {"this_property": ["Our DFT code, r²SCAN single point with Bader charges (14 atoms, 180 k-points): 8 s on 16 vCPUs (Intel Xeon)."]}}